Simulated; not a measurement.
{"formula": "RhPd14Cu", "space_group": "Amm2", "property": "electric field gradients and quadrupole couplings", "method": {"name": "r²SCAN", "program": "our DFT code", "known_error": "In our tests on 74 crystals, none a known magnet or with a U, 83 quadrupole couplings lay typically 10% from the measured ones, but small ones can be far off, and in four salts with nearly degenerate d orbitals Fe's Mössbauer splittings were mostly 1.6 to 3 times too large."}, "notes": ["The gradients are for atoms at rest. Vzz is the tensor's principal value of largest size. A coupling is the size of eQVzz/h, for the isotope's tabulated quadrupole moment Q (Stone, IAEA, INDC(NDS)-0833, 2021). A site's number counts its element's sites in the structure's order.", "The gradients are those of the magnetic state, whose order, uneven filling of the orbitals or slight distortion can give a site a gradient or an asymmetry that the structure's symmetry forbids. Where it makes a site's atoms differ, the largest is given. An NQR line leaves out the hyperfine field of that order, which would split it.", "The remaining notes are on the crystal's structure and ground state.", "r²SCAN can give a metal moments that are too large, or that the real one lacks, and can choose the wrong order."], "caution": "Some of these results are doubtful; see the notes after them.", "structure": {"cell": {"a": 9.021, "b": 5.489, "c": 9.536}, "sites": [["Rh", "2a", 0, 0, 0], ["Pd", "2b", 0.5, 0, 0.1684], ["Pd", "2b", 0.5, 0, 0.6684], ["Pd", "4c", 0.2474, 0, 0.336], ["Pd", "4c", 0.2481, 0, 0.8357], ["Pd", "4d", 0, 0.2505, 0.252], ["Pd", "4e", 0.5, 0.2495, 0.4188], ["Pd", "8f", 0.2437, 0.2492, 0.5836], ["Cu", "2a", 0, 0, 0.5003]], "relaxed_in": "r²SCAN", "starting_structure": "a calculated one from the Alexandria database"}, "values": {"sites": {"Rh": {"Vzz_1e21_V_per_m2": 2.04, "asymmetry": 0.85}, "Pd1": {"Vzz_1e21_V_per_m2": -0.81, "asymmetry": 0.79, "isotope": "105Pd", "quadrupole_coupling_size_MHz": 12.9, "highest_NQR_line_MHz": 3.53}, "Pd2": {"Vzz_1e21_V_per_m2": -1.42, "asymmetry": 0.17, "isotope": "105Pd", "quadrupole_coupling_size_MHz": 22.6, "highest_NQR_line_MHz": 6.74}, "Pd3": {"Vzz_1e21_V_per_m2": -1.01, "asymmetry": 0.06, "isotope": "105Pd", "quadrupole_coupling_size_MHz": 16.1, "highest_NQR_line_MHz": 4.83}, "Pd4": {"Vzz_1e21_V_per_m2": 1.19, "asymmetry": 0.13, "isotope": "105Pd", "quadrupole_coupling_size_MHz": 19.0, "highest_NQR_line_MHz": 5.68}, "Pd5": {"Vzz_1e21_V_per_m2": 1.81, "asymmetry": 0.73, "isotope": "105Pd", "quadrupole_coupling_size_MHz": 28.8, "highest_NQR_line_MHz": 7.97}, "Pd6": {"Vzz_1e21_V_per_m2": 0.89, "asymmetry": 0.63, "isotope": "105Pd", "quadrupole_coupling_size_MHz": 14.3, "highest_NQR_line_MHz": 4.01}, "Pd7": {"Vzz_1e21_V_per_m2": 1.27, "asymmetry": 0.43, "isotope": "105Pd", "quadrupole_coupling_size_MHz": 20.3, "highest_NQR_line_MHz": 5.88}, "Cu": {"Vzz_1e21_V_per_m2": 1.72, "asymmetry": 0.25, "Vzz_axis": "along b (towards a neighbouring Rh)", "isotope": "63Cu", "quadrupole_coupling_size_MHz": 9.17, "highest_NQR_line_MHz": 4.63}}}, "ground_state": {"method": "r²SCAN", "program": "our DFT code", "energy_above_hull_meV_per_atom": 33, "magnetic_order": "ferromagnetic"}, "notes_on_the_results": {"notes": ["By Löwdin's projections, Cu's d orbitals hold 9.76 electrons, and dxy + dx²−y² − (dxz + dyz)/2 − dz² is +0.04, with z along the axis of Vzz. These counts move charge from anions to cations, so they compare only between sites with like neighbours, and to about 0.03 electron. A positive imbalance makes Vzz more positive, but uneven p orbitals, which aren't counted, often outweigh it.", "The gradient at Pd1, Pd2, Pd3, Pd4, Pd5, Pd6 and Pd7 is what is left of large parts that cancel. In our repeats of gradients over 0.3 × 10²¹ V/m² that passed our other checks, our DFT code's and VASP's sizes differed by over a quarter at 3 of 36 sites of Pd and 12 of 55 of Pt.", "At Rh, Pd1, Pd2, Pd3, Pd4, Pd5, Pd6 and Pd7, a coarser mesh of k-points may change the gradient by up to a quarter, or by 0.04 × 10²¹ V/m² where it is small.", "Where the asymmetry is near 1, Vzz's sign and axis say little.", "The remaining notes are on the crystal's structure and ground state.", "The ground state leaves out spin–orbit coupling, which is strong on Rh, and can change or remove the moments, and with them the order and any gap."]}, "run_times": {"this_property": ["Our DFT code, r²SCAN single point with electric field gradients, 2 runs (16 atoms, spin-polarised): 2.0 min (864 k-points) and 2.1 min (384 k-points) on 16 vCPUs.", "Our DFT code, r²SCAN single point (16 atoms, 1,008 k-points, spin-polarised): 2.7 min on 16 vCPUs (AMD EPYC).", "Together these used 1.8 vCPU-hours."]}}